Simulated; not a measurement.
{"formula": "Pb2CoPaS5", "space_group": "Cmc2_1", "property": "relaxed structure and formation energy", "method": {"name": "r²SCAN", "program": "dft", "known_error": "On compounds of Pa to Cm in our tests, with or without rVV10, it missed over 50 measured formation enthalpies by 0.07 to 0.08 eV per atom and 147 volumes by 2.2% on average. Its competing phases and elements may have used any of our builds. Put on one zero, their energies agreed within 0.13 meV per atom in nine of ten, but about one magnetic run in fifty ended in another state."}, "notes": ["A learned potential took the relaxation's first steps, and DFT finished it. No distortion of lower symmetry was looked for, except any that an order of spins or orbitals brings, so the crystal may be unstable against one.", "The values with spin–orbit coupling rest on a further run, with no atom moved and the spins started along c. All the others leave it out. With Pa to Cm we haven't tested the coupling's effect on the formation energy against measurement, and it can differ much between functionals and between programs.", "The hull is built from a list of measured and predicted phases of these elements, in the same method. Most of those were relaxed by a learned potential and then loosely by DFT, which in a few left the potential's cell as it was.", "In our tests the cohesive energies of 22 transition metals missed by 0.4 eV per atom on average, and a compound carries its elements' errors in proportion.", "In our tests the cohesive energies of Th to Cm missed by up to 1 eV per atom.", "Without spin–orbit coupling, which lowers free atoms of Tl, Pb, Bi and Po, the cohesive energy is too high.", "A label such as Pb1 counts that element's sites, in the structure's order.", "Our list of phases has no other structure of this formula, so none was compared.", "Few compounds of Pa have been made, so a missing competing phase is likelier than usual.", "Protactinium has no stable isotope, so this crystal is radioactive.", "Its gap is called direct or indirect in the zone of the magnetic cell, which is twice as large as the crystal's primitive cell and folds its bands.", "Its band edges weren't searched for again with spin–orbit coupling, so its gap with that may be too wide. Its two gaps alone don't show whether spin–orbit coupling has inverted the bands.", "r²SCAN's large moments can open a gap in a chalcogenide or pnictide of Fe, Co or Ni that is really a metal, as FeSe is, though a real gap may also be over twice as wide.", "r²SCAN can choose the wrong magnetic order, or give one to a crystal that really has none."], "structure": {"cell": {"a": 3.947, "b": 17.253, "c": 12.596}, "sites": [["Pb", "4a", 0, 0.1001, 0], ["Pb", "4a", 0, 0.1089, 0.3467], ["Co", "4a", 0, 0.4314, 0.2121], ["Pa", "4a", 0, 0.2008, 0.6357], ["S", "4a", 0, 0.0503, 0.6133], ["S", "4a", 0, 0.283, 0.9924], ["S", "4a", 0, 0.3061, 0.277], ["S", "4a", 0, 0.3565, 0.6563], ["S", "4a", 0, 0.4959, 0.3726]], "relaxed_in": "r²SCAN", "before_relaxation": {"source": "a calculated one from the Alexandria database", "space_group": "Cmc2_1", "cell": {"a": 3.967, "b": 17.165, "c": 12.62}, "sites": [["Pb", "4a", 0, 0.0992, 0], ["Pb", "4a", 0, 0.1112, 0.3417], ["Co", "4a", 0, 0.434, 0.2166], ["Pa", "4a", 0, 0.1973, 0.6399], ["S", "4a", 0, 0.0448, 0.6292], ["S", "4a", 0, 0.2879, 0.9961], ["S", "4a", 0, 0.3084, 0.2801], ["S", "4a", 0, 0.3537, 0.6603], ["S", "4a", 0, 0.4949, 0.3776]]}}, "values": {"formation_energy_eV_per_atom": -1.044, "energy_above_hull_meV_per_atom": 10, "cohesive_energy_eV_per_atom": 4.55, "band_gap_eV": 0.52, "gap_is_direct": true, "least_direct_gap_eV": 0.52, "density_g_per_cm3": 6.7, "volume_Å3_per_atom": 23.83, "magnetic_order": "antiferromagnetic", "kind_of_order_is_decided_in_this_method": true, "net_moment_μB_per_formula_unit": 0.0, "formation_energy_with_spin_orbit_eV_per_atom": -0.996, "band_gap_with_spin_orbit_eV": 0.33, "dimensions_of_bonding": 3, "is_polar": true, "nearest_neighbours_Å": {"Co–S": 2.31, "Pa–S": 2.61, "Pb–S": 2.79}, "neighbours": {"Pb1": "6 S at 2.89 to 3.16 Å", "Pb2": "6 S (2 at 2.79, 2 at 3.16 and 2 at 3.28 Å, the nearest two 90° apart) [2 more S at 3.51 Å]", "Co": "4 S (2 at 2.31 and 2 at 2.35 Å) and 2 Pa at 3.17 Å [CoS₄ tetrahedron, angles 98 to 114°]", "Pa": "6 S at 2.61 to 2.70 Å and 2 Co at 3.17 Å [PaS₆ octahedron, angles 85 to 96°]", "S1": "2 Co at 2.35 Å (114° apart), 1 Pa at 2.61 Å and 1 Pb at 2.96 Å", "S2": "2 Pa at 2.69 Å (94° apart) and 3 Pb (1 at 3.16 and 2 at 3.28 Å)", "S3": "1 Co at 2.31 Å and 2 Pa at 2.66 Å", "S4": "1 Pa at 2.70 Å and 4 Pb (2 at 2.89 and 2 at 3.16 Å)", "S5": "1 Co at 2.31 Å and 4 Pb (2 at 2.79 and 2 at 3.04 Å)"}, "shortest_distances_of_other_pairs_Å": {"Pb–Pb": 3.95, "Co–Co": 3.95, "Pa–Pa": 3.95, "Pb–Pa": 3.97}, "lowest_mixture_of_other_formulas": [{"formula": "PbS", "space_group": "Fm-3m", "share_of_atoms": 0.444, "formation_energy_eV_per_atom": -0.666, "structure_is_from": "the Materials Project"}, {"formula": "CoPa8S17", "space_group": "C2/m", "share_of_atoms": 0.361, "formation_energy_eV_per_atom": -1.825, "structure_is_by_analogy": true}, {"formula": "CoS", "space_group": "F-43m", "share_of_atoms": 0.194, "formation_energy_eV_per_atom": -0.51, "structure_is_from": "our own calculations"}], "energy_above_that_mixture_meV_per_atom": 10}, "notes_on_the_results": {"notes": ["Through its 6 S, Pb1 shares edges with 4 Pb and 2 Pa, and corners with 6 Pb (Pb–S–Pb 126 to 154°), 4 Co and 1 Pa. Through its 6 S, Pb2 shares faces with 2 Pb, edges with 2 Pb and 1 Pa, and corners with 6 Pb (Pb–S–Pb 126 to 154°), 2 Co and 4 Pa. Through its 4 S, Co shares edges with 2 Pa, and corners with 6 Pb and 2 Co (Co–S–Co 114°). Through its 6 S, Pa shares edges with 3 Pb, 2 Co and 2 Pa, and corners with 5 Pb.", "The formation energy is relative to fcc Pb, ferromagnetic fcc Co (lower in r²SCAN than its usual form), tetragonal Pa and orthorhombic S₈."]}, "run_times": {"relaxation_and_ground_state": ["The learned potential PET-OMat, first guess at the structure, which DFT may not use (18 atoms): 12 s on 4 vCPUs (AMD EPYC).", "r²SCAN single point, 5 runs (18 atoms): from 19 s (40 k-points, light settings) to 58 s (48 k-points, spin-polarised, light settings) on 4 vCPUs (Intel Xeon), summing to 3.6 min.", "r²SCAN single point, 9 runs (spin-polarised): from 11 s (18 atoms, 40 k-points, light settings) to 41 s (36 atoms, 24 k-points, light settings) on 16 vCPUs, summing to 3.8 min.", "r²SCAN relaxation, 5 runs (spin-polarised): from 37 s (18 atoms, 144 k-points, 2 steps) to 4.3 min (36 atoms, 24 k-points, 10 steps) on 16 vCPUs (Intel Xeon), summing to 9.4 min.", "r²SCAN single point with band energies, 4 runs (36 atoms, spin-polarised): from 56 s (20 k-points, bands at 15 k-points) to 6.2 min (72 k-points, bands at 87 k-points) on 16 vCPUs (Intel Xeon), summing to 16 min.", "r²SCAN+SOC single point with band energies (36 atoms, 20 k-points, bands at 15 k-points): 4.1 min on 16 vCPUs (Intel Xeon).", "Together these used 9.2 vCPU-hours."]}}